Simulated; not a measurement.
{"formula": "PdSn2", "space_group": "I4_1/acd", "property": "relaxed structure and ground state", "method": {"name": "PBE", "program": "dft", "in_general": "The crystal is relaxed with density functional theory in a plane-wave PAW code, using PBE, a GGA functional, with spin. DFT starts from a learned potential's guess (PET-MAD or PET-OMat) where that lies near the starting structure, and from the starting structure too where the guess goes far. A few collinear magnetic orders are tried wherever a moment survives, and the relaxation keeps the starting symmetry unless such an order lowers it. All this is at 0 K, for perfectly ordered crystals, without zero-point energy, spin–orbit coupling, a Hubbard U or long-range dispersion forces."}, "values": {"volume_Å3_per_atom": 22.49, "density_g_per_cm3": 8.46, "formation_energy_eV_per_atom": -0.38, "band_gap_eV": 0.0, "magnetic_order": "none"}, "structure": {"origin_choice": 2, "cell": {"a": 6.593, "c": 24.833}, "sites": [["Pd", "16d", 0, 0.25, 0.3167], ["Sn", "16e", 0.2474, 0, 0.25], ["Sn", "16f", 0.1589, 0.4089, 0.125]], "relaxed_in": "PBE", "starting_structure": "a measured one from the Crystallography Open Database", "before_relaxation": {"space_group": "I4_1/acd", "origin_choice": 2, "cell": {"a": 6.491, "c": 24.353}, "sites": [["Pd", "16d", 0, 0.25, 0.3167], ["Sn", "16e", 0.2474, 0, 0.25], ["Sn", "16f", 0.1578, 0.4078, 0.125]]}}, "measured": ["Measured at an unlisted temperature: a = 6.491 Å and c = 24.353 Å (Solid State Sciences 6, 147, 2004; COD 1536200). The relaxed volume is 5.2% larger. In the measured cell, the relaxed fractional coordinates put every atom within 0.01 Å of its measured place."], "notes_on_the_results": {"notes": ["Relaxed PdSn₂: space group I4_1/acd, 24 atoms in the primitive cell, 22.49 Å³ per atom, 8.46 g/cm³", "Neighbours: Pd has 8 Sn (2 at 2.85 and 6 at 2.87 Å) and 1 Pd at 2.90 Å. Sn1 has 4 Pd (2 at 2.85 and 2 at 2.87 Å) and 6 Sn (2 at 3.22 and 4 at 3.30 Å). Sn2 has 4 Pd at 2.87 Å and 3 Sn (1 at 2.96 and 2 at 3.22 Å).", "Formation energy: −0.380 eV per atom, from fcc Pd (space group Fm-3m) and grey Sn (space group Fd-3m).", "Magnetism: no moments. No lower state came from starting with parallel spins.", "Band gap (PBE): none, so it is a metal. The density of states at the Fermi level, averaged over about 0.1 eV, is 0.38 per eV per atom."]}, "run_times": {"this_calculation": ["The learned potential PET-MAD, first guess at the structure, which DFT may not use (24 atoms): 11 s on 4 vCPUs (AMD EPYC).", "PBE single point, 4 runs (24 atoms): from 17 s (64 k-points, light settings) to 34 s (25 k-points, spin-polarised) on 4 vCPUs (AMD EPYC), summing to 1.8 min.", "PBE single point (24 atoms, 243 k-points): 11 s on 16 vCPUs (AMD EPYC).", "PBE relaxation (24 atoms, 72 k-points, 6 steps): 10 s on 16 vCPUs (AMD EPYC).", "PBE single point with band energies (24 atoms, 100 k-points, bands at 58 k-points): 33 s on 16 vCPUs (AMD EPYC).", "Together these used 22 vCPU-minutes."]}}